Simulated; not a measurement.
{"formula": "AgAu5Al", "space_group": "P4/mmm", "property": "Mössbauer parameters", "of": {"nucleus": "197Au"}, "method": {"name": "r²SCAN", "program": "dft", "known_error": "Those of linear gold(I) were 11 to 38% too small, and those of square-planar gold(III) up to 1.9 mm/s off, most of all where the measured one is near zero."}, "notes": ["Spin–orbit coupling is left out, which can move the gradients at and beside Au. In our tests it moved some heavy elements' by next to nothing, and Bi's in Bi₂Se₃ by over half."], "caution": "Some of these results are doubtful; see the notes after them.", "structure": {"cell": {"a": 4.182, "c": 7.15}, "sites": [["Ag", "1a", 0, 0, 0], ["Au", "1c", 0.5, 0.5, 0], ["Au", "4i", 0, 0.5, 0.287], ["Al", "1d", 0.5, 0.5, 0.5]], "relaxed_in": "r²SCAN", "starting_structure": "a calculated one from the Alexandria database"}, "values": {"sites": {"Au1": {"isomer_shift_mm_per_s": null, "quadrupole_splitting_mm_per_s": -0.29, "Vzz_1e21_V_per_m2": -2.71, "asymmetry": 0, "Vzz_axis": "along c"}, "Au2": {"isomer_shift_mm_per_s": null, "quadrupole_splitting_mm_per_s": 0.35, "Vzz_1e21_V_per_m2": 3.27, "asymmetry": 0.28, "Vzz_axis": "at right angles to c"}}}, "ground_state": {"method": "r²SCAN", "program": "dft", "energy_above_hull_meV_per_atom": 2, "magnetic_order": "none"}, "notes_on_the_results": {"notes": ["The parameters are for atoms at rest. Velocities are for the γ ray of 77.3 keV. The splitting has the sign of eQVzz, for the ground level's tabulated quadrupole moment Q of +547 mb (Stone, IAEA, INDC(NDS)-0833, 2021). A site's number counts its element's sites in the structure's order.", "At Au1 the isomer shift comes out as +0.11 mm/s.", "At Au1, a coarser mesh of k-points changes the quadrupole splitting by 0.03 mm/s.", "At Au2 the isomer shift comes out as +1.82 mm/s.", "By Löwdin's projections in the DFT code, Au1's d orbitals hold 9.77 electrons, and dxy + dx²−y² − (dxz + dyz)/2 − dz² is +0.02, with z along the axis of Vzz; Au2's d orbitals hold 9.72 electrons, and dxy + dx²−y² − (dxz + dyz)/2 − dz² is −0.07, with z along the axis of Vzz. These counts move charge from anions to cations, so they compare only between sites with like neighbours, and to about 0.03 electron. A positive imbalance makes Vzz more positive, but uneven p orbitals, which aren't counted, often outweigh it.", "The isomer shift is against a source in Pt, from the density at the nucleus by a straight line that is fitted to the measured shifts of 12 sites. It misses those by nearly a fifth of their range, so the shift isn't given as a value."]}, "run_times": {"this_property": ["r²SCAN single point with electric field gradients (7 atoms, 3,150 k-points): 57 s on 4 vCPUs (Intel Xeon).", "r²SCAN single point with electric field gradients on a coarser k-mesh as a check (7 atoms, 1,452 k-points): 43 s on 4 vCPUs (Intel Xeon).", "r²SCAN single point (7 atoms, 720 k-points): 17 s on 4 vCPUs (AMD EPYC).", "Together these used 7.8 vCPU-minutes."]}}